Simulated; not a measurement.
{"formula": "Pb5Zr4TiO15", "space_group": "Cm", "property": "infrared spectrum", "method": {"name": "r²SCAN, from the harmonic vibrations at Γ and the Born charges", "program": "dft", "known_error": "In our tests of r²SCAN on 200 measured infrared and Raman lines of 41 crystals, half of the frequencies were within 1.6% and nine in ten within 7%, soft ones worst, but no intensity was compared with a measurement."}, "notes": ["By symmetry, the optical modes are 43A′ + 29A″, seen in both Raman and infrared spectra.", "Only a few kinds of bond are examined in naming a mode's motion, so it may also stretch others.", "The lines are at their harmonic, transverse frequencies. Stability away from Γ wasn't calculated. Intensities are areas, averaged over directions and for a mole of the formula as it's written. A relative one has the largest as 100. Brackets give the direction of the field that is absorbed. Only the main shares of the kinetic energy are given.", "r²SCAN can greatly overstate the polar distortion of a salt of Pb or Bi, and the frequencies and the static permittivity may then be well off.", "The values leave out spin–orbit coupling.", "The remaining notes are on the crystal's structure and ground state.", "In a wide-gap oxide of Ti, V, Nb, Ta, Mo or W, the gap in r²SCAN is typically 0 to 15% below the measured edge of absorption, by our tests.", "With spin–orbit coupling a gap in r²SCAN is usually too narrow, so it needn't be nearer the real one than the gap without."], "caution": "Some of these results are doubtful; see the notes after them.", "structure": {"cell": {"a": 5.959, "b": 5.865, "c": 20.567, "beta": 90.74}, "sites": [["Pb", "2a", 0, 0, 0], ["Pb", "2a", 0.0004, 0, 0.204], ["Pb", "2a", -0.0019, 0, 0.7963], ["Pb", "2a", -0.0017, 0, 0.408], ["Pb", "2a", 0.9945, 0, 0.5936], ["Zr", "2a", 0.4425, 0, 0.704], ["Zr", "2a", 0.4457, 0, 0.315], ["Zr", "2a", 0.4443, 0, 0.9077], ["Zr", "2a", 0.4455, 0, 0.1115], ["Ti", "2a", 0.468, 0, 0.5099], ["O", "2a", 0.3956, 0, 0.6049], ["O", "2a", 0.4003, 0, 0.0126], ["O", "2a", 0.4, 0, 0.421], ["O", "2a", 0.3993, 0, 0.8088], ["O", "2a", 0.402, 0, 0.2165], ["O", "4b", 0.1554, 0.2525, 0.5147], ["O", "4b", 0.1613, 0.2368, 0.7122], ["O", "4b", 0.1637, 0.2364, 0.1196], ["O", "4b", 0.1655, 0.2375, 0.3231], ["O", "4b", 0.1624, 0.2363, 0.9157]], "relaxed_in": "r²SCAN", "starting_structure": "a calculated one from the Materials Project"}, "values": {"infrared_active_lines": 72, "strongest_line_cm-1": 269, "its_intensity_km_per_mol": 4392, "total_intensity_km_per_mol": 35168, "highest_polar_longitudinal_frequency_cm-1": 741, "lines": [{"frequency_cm-1": 32, "symmetry": "A″ (∥ b)", "relative_intensity": 0, "raman_active": true, "kinetic_energy": "Pb 85%"}, {"frequency_cm-1": 34, "symmetry": "A″ (∥ b)", "relative_intensity": 0, "raman_active": true, "kinetic_energy": "Pb 86%"}, {"frequency_cm-1": 34, "symmetry": "A″ (∥ b)", "relative_intensity": 0, "raman_active": true, "kinetic_energy": "Pb 85%"}, {"frequency_cm-1": 40, "symmetry": "A″ (∥ b)", "relative_intensity": 0, "raman_active": true, "kinetic_energy": "Pb 93%"}, {"frequency_cm-1": 44, "symmetry": "A′ (⊥ b)", "relative_intensity": 0, "raman_active": true, "kinetic_energy": "Pb 69%, Zr 21%"}, {"frequency_cm-1": 45, "symmetry": "A′ (⊥ b)", "relative_intensity": 0, "raman_active": true, "kinetic_energy": "Pb 71%"}, {"frequency_cm-1": 67, "symmetry": "A′ (⊥ b)", "relative_intensity": 0, "raman_active": true, "kinetic_energy": "Pb 88%"}, {"frequency_cm-1": 68, "symmetry": "A′ (⊥ b)", "relative_intensity": 0, "raman_active": true, "kinetic_energy": "Pb 87%"}, {"frequency_cm-1": 69, "symmetry": "A′ (⊥ b)", "relative_intensity": 0, "raman_active": true, "kinetic_energy": "Pb 86%"}, {"frequency_cm-1": 70, "symmetry": "A′ (⊥ b)", "relative_intensity": 0, "raman_active": true, "kinetic_energy": "Pb 90%"}, {"frequency_cm-1": 84, "symmetry": "A′ (⊥ b)", "relative_intensity": 40, "raman_active": true, "kinetic_energy": "Pb 41%, O 38%, Zr 18%"}, {"frequency_cm-1": 86, "symmetry": "A′ (⊥ b)", "relative_intensity": 0, "raman_active": true, "kinetic_energy": "Pb 82%"}, {"frequency_cm-1": 86, "symmetry": "A″ (∥ b)", "relative_intensity": 45, "raman_active": true, "kinetic_energy": "O 41%, Pb 36%, Zr 20%"}, {"frequency_cm-1": 92, "symmetry": "A′ (⊥ b)", "relative_intensity": 2, "raman_active": true, "kinetic_energy": "Pb 80%"}, {"frequency_cm-1": 97, "symmetry": "A″ (∥ b)", "relative_intensity": 0, "raman_active": true, "kinetic_energy": "O 50%, Zr 32%"}, {"frequency_cm-1": 99, "symmetry": "A″ (∥ b)", "relative_intensity": 0, "raman_active": true, "kinetic_energy": "Zr 42%, O 42%, Pb 16%"}, {"frequency_cm-1": 121, "symmetry": "A″ (∥ b)", "relative_intensity": 0, "raman_active": true, "kinetic_energy": "Zr 64%, O 28%"}, {"frequency_cm-1": 124, "symmetry": "A′ (⊥ b)", "relative_intensity": 0, "raman_active": true, "kinetic_energy": "Zr 48%, Pb 27%, O 24%"}, {"frequency_cm-1": 126, "symmetry": "A′ (⊥ b)", "relative_intensity": 0, "raman_active": true, "kinetic_energy": "Zr 49%, Pb 26%, O 24%"}, {"frequency_cm-1": 128, "symmetry": "A′ (⊥ b)", "relative_intensity": 0, "raman_active": true, "kinetic_energy": "Zr 55%, O 24%, Pb 21%"}, {"frequency_cm-1": 132, "symmetry": "A″ (∥ b)", "relative_intensity": 3, "raman_active": true, "kinetic_energy": "O 48%, Zr 33%, Ti 15%"}, {"frequency_cm-1": 141, "symmetry": "A′ (⊥ b)", "relative_intensity": 2, "raman_active": true, "kinetic_energy": "Zr 43%, Pb 29%, O 20%"}, {"frequency_cm-1": 153, "symmetry": "A′ (⊥ b)", "relative_intensity": 6, "raman_active": true, "kinetic_energy": "O 29%, Pb 26%, Ti 23%"}, {"frequency_cm-1": 173, "symmetry": "A′ (⊥ b)", "relative_intensity": 2, "raman_active": true, "kinetic_energy": "Zr 58%, O 21%, Pb 17%"}, {"frequency_cm-1": 177, "symmetry": "A″ (∥ b)", "relative_intensity": 0, "raman_active": true, "kinetic_energy": "O 98%"}, {"frequency_cm-1": 180, "symmetry": "A′ (⊥ b)", "relative_intensity": 1, "raman_active": true, "kinetic_energy": "Zr 55%, O 20%"}, {"frequency_cm-1": 183, "symmetry": "A″ (∥ b)", "relative_intensity": 0, "raman_active": true, "kinetic_energy": "O 88%"}, {"frequency_cm-1": 185, "symmetry": "A″ (∥ b)", "relative_intensity": 0, "raman_active": true, "kinetic_energy": "O 89%"}, {"frequency_cm-1": 191, "symmetry": "A″ (∥ b)", "relative_intensity": 8, "raman_active": true, "kinetic_energy": "O 79%, Zr 18%"}, {"frequency_cm-1": 213, "symmetry": "A′ (⊥ b)", "relative_intensity": 17, "raman_active": true, "kinetic_energy": "Zr 60%, O 35%"}, {"frequency_cm-1": 216, "symmetry": "A′ (⊥ b)", "relative_intensity": 95, "raman_active": true, "kinetic_energy": "O 48%, Zr 48%"}, {"frequency_cm-1": 218, "symmetry": "A″ (∥ b)", "relative_intensity": 67, "raman_active": true, "kinetic_energy": "O 59%, Zr 39%"}, {"frequency_cm-1": 221, "symmetry": "A″ (∥ b)", "relative_intensity": 0, "raman_active": true, "kinetic_energy": "O 73%, Zr 27%"}, {"frequency_cm-1": 227, "symmetry": "A″ (∥ b)", "relative_intensity": 3, "raman_active": true, "kinetic_energy": "O 81%, Zr 18%"}, {"frequency_cm-1": 235, "symmetry": "A″ (∥ b)", "relative_intensity": 2, "raman_active": true, "kinetic_energy": "O 93%"}, {"frequency_cm-1": 235, "symmetry": "A′ (⊥ b)", "relative_intensity": 8, "raman_active": true, "kinetic_energy": "O 63%, Zr 19%, Ti 16%"}, {"frequency_cm-1": 242, "symmetry": "A″ (∥ b)", "relative_intensity": 11, "raman_active": true, "kinetic_energy": "O 90%"}, {"frequency_cm-1": 244, "symmetry": "A′ (⊥ b)", "relative_intensity": 1, "raman_active": true, "kinetic_energy": "O 73%, Zr 26%"}, {"frequency_cm-1": 248, "symmetry": "A′ (⊥ b)", "relative_intensity": 1, "raman_active": true, "kinetic_energy": "O 66%, Zr 33%"}, {"frequency_cm-1": 251, "symmetry": "A′ (⊥ b)", "relative_intensity": 22, "raman_active": true, "kinetic_energy": "O 61%, Zr 29%"}, {"frequency_cm-1": 269, "symmetry": "A′ (⊥ b)", "relative_intensity": 100, "raman_active": true, "kinetic_energy": "O 72%"}, {"frequency_cm-1": 272, "symmetry": "A″ (∥ b)", "relative_intensity": 16, "raman_active": true, "kinetic_energy": "O 91%"}, {"frequency_cm-1": 276, "symmetry": "A″ (∥ b)", "relative_intensity": 1, "raman_active": true, "kinetic_energy": "O 98%"}, {"frequency_cm-1": 287, "symmetry": "A″ (∥ b)", "relative_intensity": 3, "raman_active": true, "kinetic_energy": "O 96%"}, {"frequency_cm-1": 289, "symmetry": "A′ (⊥ b)", "relative_intensity": 12, "raman_active": true, "kinetic_energy": "O 99%"}, {"frequency_cm-1": 292, "symmetry": "A″ (∥ b)", "relative_intensity": 0, "raman_active": true, "kinetic_energy": "O 98%"}, {"frequency_cm-1": 292, "symmetry": "A′ (⊥ b)", "relative_intensity": 0, "raman_active": true, "kinetic_energy": "O 98%"}, {"frequency_cm-1": 300, "symmetry": "A′ (⊥ b)", "relative_intensity": 0, "raman_active": true, "kinetic_energy": "O 98%"}, {"frequency_cm-1": 312, "symmetry": "A′ (⊥ b)", "relative_intensity": 0, "raman_active": true, "kinetic_energy": "O 91%"}, {"frequency_cm-1": 317, "symmetry": "A″ (∥ b)", "relative_intensity": 19, "raman_active": true, "kinetic_energy": "O 56%, Ti 44%"}, {"frequency_cm-1": 320, "symmetry": "A″ (∥ b)", "relative_intensity": 0, "raman_active": true, "kinetic_energy": "O 99%"}, {"frequency_cm-1": 322, "symmetry": "A′ (⊥ b)", "relative_intensity": 2, "raman_active": true, "kinetic_energy": "O 99%"}, {"frequency_cm-1": 341, "symmetry": "A′ (⊥ b)", "relative_intensity": 31, "raman_active": true, "kinetic_energy": "O 61%, Ti 38%"}, {"frequency_cm-1": 406, "symmetry": "A′ (⊥ b)", "relative_intensity": 0, "raman_active": true, "kinetic_energy": "O 85%"}, {"frequency_cm-1": 413, "symmetry": "A′ (⊥ b)", "relative_intensity": 0, "raman_active": true, "kinetic_energy": "O 84%"}, {"frequency_cm-1": 427, "symmetry": "A′ (⊥ b)", "relative_intensity": 0, "raman_active": true, "kinetic_energy": "O 76%, Zr 23%"}, {"frequency_cm-1": 458, "symmetry": "A′ (⊥ b)", "relative_intensity": 1, "raman_active": true, "kinetic_energy": "O 71%, Ti 22%"}, {"frequency_cm-1": 489, "symmetry": "A″ (∥ b)", "relative_intensity": 2, "raman_active": true, "kinetic_energy": "O 91%", "motion": "stretches Ti–O"}, {"frequency_cm-1": 497, "symmetry": "A″ (∥ b)", "relative_intensity": 5, "raman_active": true, "kinetic_energy": "O 95%"}, {"frequency_cm-1": 501, "symmetry": "A″ (∥ b)", "relative_intensity": 22, "raman_active": true, "kinetic_energy": "O 95%"}, {"frequency_cm-1": 503, "symmetry": "A″ (∥ b)", "relative_intensity": 0, "raman_active": true, "kinetic_energy": "O 96%"}, {"frequency_cm-1": 507, "symmetry": "A″ (∥ b)", "relative_intensity": 84, "raman_active": true, "kinetic_energy": "O 96%"}, {"frequency_cm-1": 509, "symmetry": "A′ (⊥ b)", "relative_intensity": 97, "raman_active": true, "kinetic_energy": "O 94%"}, {"frequency_cm-1": 543, "symmetry": "A′ (⊥ b)", "relative_intensity": 2, "raman_active": true, "kinetic_energy": "O 96%"}, {"frequency_cm-1": 548, "symmetry": "A′ (⊥ b)", "relative_intensity": 1, "raman_active": true, "kinetic_energy": "O 96%"}, {"frequency_cm-1": 551, "symmetry": "A′ (⊥ b)", "relative_intensity": 0, "raman_active": true, "kinetic_energy": "O 97%"}, {"frequency_cm-1": 562, "symmetry": "A′ (⊥ b)", "relative_intensity": 43, "raman_active": true, "kinetic_energy": "O 96%"}, {"frequency_cm-1": 595, "symmetry": "A′ (⊥ b)", "relative_intensity": 14, "raman_active": true, "kinetic_energy": "O 90%", "motion": "stretches Ti–O"}, {"frequency_cm-1": 688, "symmetry": "A′ (⊥ b)", "relative_intensity": 0, "raman_active": true, "kinetic_energy": "O 91%"}, {"frequency_cm-1": 695, "symmetry": "A′ (⊥ b)", "relative_intensity": 0, "raman_active": true, "kinetic_energy": "O 92%"}, {"frequency_cm-1": 706, "symmetry": "A′ (⊥ b)", "relative_intensity": 0, "raman_active": true, "kinetic_energy": "O 96%"}, {"frequency_cm-1": 736, "symmetry": "A′ (⊥ b)", "relative_intensity": 2, "raman_active": true, "kinetic_energy": "O 89%", "motion": "stretches Ti–O"}]}, "ground_state": {"method": "r²SCAN", "program": "dft", "energy_above_hull_meV_per_atom": 34, "magnetic_order": "none"}, "notes_on_the_results": {"notes": ["The second strongest line, at 509 cm⁻¹, is 97% as strong as the strongest, so a small error could make them change places.", "The Born charges, as means over directions and each element's atoms, are 3.37 for Pb, 5.79 for Zr, 5.14 for Ti and −3.01 for O. A line's dipole needn't follow from the mean Born charges, since their principal values run from 4.01 to 5.99 for Ti and from −4.67 to −1.81 for O."]}, "run_times": {"this_property": ["r²SCAN DFPT Γ-point phonons, permittivity and Born charges with their ground state (25 atoms, 32 k-points, further k-points of its own for the field's response): 6.8 min on 4 vCPUs (Intel Xeon 6975P-C)."]}}